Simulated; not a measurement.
{"formula": "C16H11ClO2", "space_group": "P-1", "property": "Bader charges", "method": {"name": "r²SCAN+rVV10, with Bader's analysis of the density", "program": "our DFT code", "known_error": "In our tests on over 100 crystals, our DFT code's and VASP's mean charges of an element differed by 0.01 e in the median, and by about 0.3 e at most, in perchlorates, where our DFT code's match a calculation with all the electrons."}, "notes": ["Sites are numbered by element in the order of the structure's list, and are given only where an element's atoms differ by 0.05 e or more.", "A Bader charge is not an oxidation state: in a salt it's usually smaller, and in an alloy it also counts how the atoms share the space.", "Our own script averages the atoms' charges, and gives any maximum of the density on a bond between two like atoms of a non-metal or metalloid to those atoms.", "The remaining notes are on the crystal's structure and ground state.", "In a crystal of molecules, the gap in r²SCAN+rVV10 was typically 35 to 45% narrower than by G₀W₀ in our tests."], "values": {"mean_charges_e": {"C": 0.12, "H": 0.07, "O": -1.2, "Cl": -0.28}, "charges_of_unlike_sites_e": {"C1": 1.54, "C2": -0.02, "C3": -0.03, "C4": 0.0, "C5": -0.02, "C6": 0.02, "C7": -0.02, "C8": 0.03, "C9": -0.03, "C10": -0.01, "C11": 0.43, "C12": -0.04, "C13": 0.03, "C14": -0.02, "C15": 0.04, "C16": 0.03, "H1": 0.06, "H2": 0.06, "H3": 0.08, "H4": 0.07, "H5": 0.06, "H6": 0.03, "H7": 0.07, "H8": 0.05, "H9": 0.12, "H10": 0.1, "H11": 0.04, "O1": -1.17, "O2": -1.23}, "mean_basin_volumes_Å3": {"C": 10.0, "H": 6.4, "O": 15.2, "Cl": 30.4}}, "structure": {"cell": {"a": 7.073, "b": 7.921, "c": 10.58, "alpha": 85.27, "beta": 81.97, "gamma": 89.75}, "sites": [["C", "2i", 0.0084, 0.331, 0.4412], ["C", "2i", 0.0187, 0.1271, 0.6291], ["C", "2i", 0.0708, 0.9868, 0.2754], ["C", "2i", 0.0872, 0.7863, 0.4575], ["C", "2i", 0.1943, 0.6086, 0.1121], ["C", "2i", 0.2054, 0.4413, 0.0824], ["C", "2i", 0.2422, 0.7379, 0.0162], ["C", "2i", 0.2655, 0.4049, 0.9569], ["C", "2i", 0.2677, 0.0152, 0.2663], ["C", "2i", 0.2859, 0.813, 0.448], ["C", "2i", 0.2974, 0.6081, 0.627], ["C", "2i", 0.3013, 0.6989, 0.8915], ["C", "2i", 0.3153, 0.5317, 0.8586], ["C", "2i", 0.3738, 0.9299, 0.351], ["C", "2i", 0.3843, 0.4953, 0.7221], ["C", "2i", 0.3899, 0.7185, 0.5362], ["H", "2i", -0.0101, 0.053, 0.207], ["H", "2i", 0.1709, 0.1514, 0.6194], ["H", "2i", 0.1464, 0.6362, 0.21], ["H", "2i", 0.1658, 0.3402, 0.1564], ["H", "2i", 0.2332, 0.8687, 0.0388], ["H", "2i", 0.3381, 0.7997, 0.8161], ["H", "2i", 0.338, 0.1038, 0.1909], ["H", "2i", 0.3498, 0.3641, 0.7088], ["H", "2i", 0.4566, 0.2693, 0.4697], ["H", "2i", 0.4604, 0.4907, 0.2986], ["H", "2i", 0.5263, 0.9522, 0.3431], ["O", "2i", 0.1036, 0.5875, 0.6406], ["O", "2i", 0.1779, 0.3646, 0.4213], ["Cl", "2i", 0.2759, 0.1918, 0.925]], "relaxed_in": "r²SCAN+rVV10", "starting_structure": "a measured one from the Crystallography Open Database"}, "ground_state": {"method": "r²SCAN+rVV10", "program": "our DFT code", "energy_above_hull_meV_per_atom": 205, "magnetic_order": "none"}, "notes_on_the_results": {"notes": ["The remaining notes are on the crystal's structure and ground state.", "Its volume ends 7% smaller than in the measured structure from which it began. The calculation leaves out thermal and zero-point expansion."]}, "run_times": {"this_property": ["Our DFT code, r²SCAN+rVV10 single point with Bader charges (60 atoms, 72 k-points): 31 s on 16 vCPUs (AMD EPYC)."]}}